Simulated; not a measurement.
{"formula": "Pd2CuAgAu4", "space_group": "P4/mmm", "property": "relaxed structure and formation energy", "method": {"name": "r²SCAN", "program": "dft", "known_error": "On alloys and other crystals with few anions or none in our tests, it missed measured formation enthalpies by 0.05 eV per atom and volumes by 1.5% on average. Its competing phases and elements may have used any of our builds. Put on one zero, their energies agreed within 0.13 meV per atom in nine of ten, but about one magnetic run in fifty ended in another state."}, "notes": ["The values with spin–orbit coupling rest on a further run, with no atom moved. All the others leave it out.", "The hull is built from a list of measured and predicted phases of these elements, in the same method. Most of those were relaxed by a learned potential and then loosely by DFT, which in a few left the potential's cell as it was.", "In our tests the cohesive energies of 22 transition metals missed by 0.4 eV per atom on average, and a compound carries its elements' errors in proportion.", "The states at the Fermi level are averaged over about 0.1 eV.", "A label such as Pd1 counts that element's sites, in the structure's order.", "The formation energy is relative to fcc Pd (ferromagnetic in r²SCAN, unlike the real metal; the moments lower that metal by about 10 meV per Pd atom), fcc Cu, fcc Ag and fcc Au.", "Our list of phases has no other structure of this formula, so none was compared."], "structure": {"cell": {"a": 4.073, "c": 7.757}, "sites": [["Pd", "1a", 0, 0, 0], ["Pd", "1d", 0.5, 0.5, 0.5], ["Cu", "1b", 0, 0, 0.5], ["Ag", "1c", 0.5, 0.5, 0], ["Au", "4i", 0, 0.5, 0.2593]], "relaxed_in": "r²SCAN", "before_relaxation": {"source": "a calculated one from the Alexandria database", "space_group": "P2/m", "cell": {"a": 4.331, "b": 4.264, "c": 7.157, "beta": 91.45}, "sites": [["Pd", "1a", 0, 0, 0], ["Pd", "1h", 0.5, 0.5, 0.5], ["Cu", "1c", 0, 0, 0.5], ["Ag", "1e", 0.5, 0.5, 0], ["Au", "2m", 0.4986, 0, 0.7406], ["Au", "2n", 0.0017, 0.5, 0.7394]]}}, "values": {"formation_energy_eV_per_atom": -0.105, "energy_above_hull_meV_per_atom": 14, "cohesive_energy_eV_per_atom": 3.69, "band_gap_eV": 0.0, "states_at_fermi_level_per_eV_per_atom": 0.31, "unenhanced_sommerfeld_coefficient_mJ_per_K2_per_mol_of_atoms": 0.73, "density_g_per_cm3": 15.12, "volume_Å3_per_atom": 16.09, "magnetic_order": "none", "formation_energy_with_spin_orbit_eV_per_atom": -0.111, "band_gap_with_spin_orbit_eV": 0.0, "states_at_fermi_level_with_spin_orbit_per_eV_per_atom": 0.32, "dimensions_of_bonding": 3, "is_polar": false, "nearest_neighbours_Å": {"Cu–Au": 2.76, "Pd–Au": 2.76, "Ag–Au": 2.86}, "neighbours": {"Pd1": "8 Au at 2.86 Å and 4 Ag at 2.88 Å [cuboctahedron]", "Pd2": "8 Au at 2.76 Å and 4 Cu at 2.88 Å [cuboctahedron]", "Cu": "8 Au at 2.76 Å and 4 Pd at 2.88 Å [cuboctahedron]", "Ag": "8 Au at 2.86 Å and 4 Pd at 2.88 Å [cuboctahedron]", "Au": "4 Pd (2 at 2.76 and 2 at 2.86 Å), 2 Cu at 2.76 Å, 2 Ag at 2.86 Å and 4 Au at 2.88 Å [cuboctahedron]"}, "lowest_mixture_of_other_formulas": [{"formula": "PdAgAu2", "space_group": "P4/mmm", "share_of_atoms": 0.477, "formation_energy_eV_per_atom": -0.122, "structure_is_from": "Alexandria"}, {"formula": "Pd3Au8", "space_group": "C2/m", "share_of_atoms": 0.25, "formation_energy_eV_per_atom": -0.099, "structure_is_from": "Alexandria"}, {"formula": "PdCu2Au", "space_group": "I4/mmm", "share_of_atoms": 0.25, "formation_energy_eV_per_atom": -0.14, "structure_is_from": "OQMD"}, {"formula": "AgAu3", "space_group": "Pm-3m", "share_of_atoms": 0.023, "formation_energy_eV_per_atom": -0.06, "structure_is_from": "the Materials Project"}], "energy_above_that_mixture_meV_per_atom": 14}, "notes_on_the_results": {"notes": ["DFT reaches this structure both by itself and after a learned potential has taken the relaxation's first steps. No distortion of lower symmetry was looked for, except any that an order of spins or orbitals brings, so the crystal may be unstable against one.", "The crystal's relaxation began in space group P2/m with 8 atoms in the primitive cell, and ended within 0.03 Å of the higher symmetry of space group P4/mmm.", "No lower state came from starting with parallel spins."]}, "run_times": {"relaxation_and_ground_state": ["The learned potential PET-MAD, first guess at the structure, which DFT may not use (8 atoms): 16 s on 4 vCPUs (AMD EPYC).", "r²SCAN single point, 5 runs (8 atoms): from 12 s (64 k-points, spin-polarised) to 27 s (280 k-points, spin-polarised, light settings) on 4 vCPUs (AMD EPYC), summing to 94 s.", "r²SCAN relaxation, 2 runs (8 atoms): 16 s (288 k-points, 8 steps) and 26 s (700 k-points, 7 steps) on 16 vCPUs (AMD EPYC).", "r²SCAN relaxation, 2 runs (8 atoms, 120 k-points): 14 s (2 steps) and 24 s (7 steps) on 4 vCPUs (AMD EPYC).", "r²SCAN single point with band energies (8 atoms, 392 k-points, bands at 296 k-points): 10 s on 16 vCPUs (AMD EPYC).", "r²SCAN single point with density of states (8 atoms, 144 k-points, 1,152-point k-mesh for the density of states): 28 s on 4 vCPUs (AMD EPYC).", "r²SCAN+SOC single point with density of states (8 atoms, 144 k-points, 1,152-point k-mesh for the density of states): 34 s on 16 vCPUs (AMD EPYC).", "Together these used 35 vCPU-minutes."]}}